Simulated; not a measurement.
{"formula": "Th2CoNi", "space_group": "P2_1/m", "property": "orbital make-up of the electronic states", "method": {"name": "r²SCAN, with Löwdin's projections of the states", "program": "our DFT code", "known_error": "In our tests on 61 crystals, our DFT code and VASP agreed within 0.05 eV on a centre and 1 point on a share nine times in ten, but another choice of orbitals often changes a share by 10 to 60% of itself, and typically moves a centre by 0.1 eV, or by 0.3 for an early metal's d and 0.7 for a metal's p."}, "notes": ["Our DFT code projects the states on free atoms' orbitals, made orthogonal by Löwdin's method, and our own script averages over energy, so counts and shares are approximate.", "A shell's centre is the mean energy of the middle 80% of its filled states, over all its element's atoms, and its marks are the means around their 10% and 90% points. Its count includes its share of the bonds, so a formally empty shell has one too.", "Energies are from the Fermi level, and states are counted down to −12 eV, or −17 for Th 6d. A shell may have gaps between its marks, so its centre is a mean and needn't be a level. Weight in a distant band can pull a mark far out, and the centre too.", "Densities of states are of both spins, and are converged to about 5%, except beside narrow peaks and in dips. Those at the Fermi level are averaged over about 0.1 eV, so beside a steep edge they take in its tail.", "The rest of the states lies in shells that aren't named, such as most elements' outer s, or in no orbital, as between the atoms. Most metals' empty p shells aren't projected on, so their neighbours' counts and shares take in part of that weight.", "The d shell of Th is wide enough to take in part of the neighbours' states, so its weight in the filled states and at the Fermi level can be too high.", "The f shell of Th is empty in the free atom, so its count is mixed in from other states, and its weight in the filled states and at the Fermi level depends much on the projection.", "These states are calculated without spin–orbit coupling, which would split Th 5f and Th 6d."], "values": {"filled_shells": {"Th 6d": {"electrons_per_atom": 3.0, "centre_eV": -2.36, "lower_mark_eV": -4.0, "upper_mark_eV": -0.5}, "Th 5f": {"electrons_per_atom": 0.6, "centre_eV": -1.67, "lower_mark_eV": -3.0, "upper_mark_eV": -0.4}, "Co 3d": {"electrons_per_atom": 7.9, "centre_eV": -1.76, "lower_mark_eV": -2.8, "upper_mark_eV": -1.1}, "Ni 3d": {"electrons_per_atom": 8.8, "centre_eV": -2.37, "lower_mark_eV": -3.1, "upper_mark_eV": -1.4}}, "states_at_the_fermi_level_per_eV_per_atom": 0.63, "mean_states_per_eV_per_atom_in_ranges_from_the_fermi_level": {"−1.5 to 0 eV": 1.11, "−0.3 to 0 eV": 0.64, "0 to 0.3 eV": 0.7, "0 to 1.5 eV": 1.11}, "shares_at_the_fermi_level_percent": {"Th 6d": 44, "Co 3d": 14, "Th 5f": 14, "Ni 3d": 9, "the rest": 19}, "states_at_the_fermi_level_per_eV_per_atom_of_its_element": {"Th 6d": 0.55, "Th 5f": 0.17, "Co 3d": 0.35, "Ni 3d": 0.23}}, "structure": {"cell": {"a": 5.875, "b": 4.098, "c": 7.424, "beta": 109.04}, "sites": [["Th", "2e", 0.234, 0.25, 0.43], ["Th", "2e", 0.2345, 0.25, 0.9406], ["Co", "2e", 0.6919, 0.25, 0.7915], ["Ni", "2e", 0.6661, 0.25, 0.2928]], "relaxed_in": "r²SCAN", "starting_structure": "a calculated one from the Open Quantum Materials Database"}, "ground_state": {"method": "r²SCAN", "program": "our DFT code", "energy_above_hull_meV_per_atom": 0, "magnetic_order": "none"}, "notes_on_the_results": {"notes": ["Within 1.5 eV of the Fermi level the density of states, per eV and atom and averaged over about 0.1 eV, is highest (3.52) at −1.45 eV. It stays above half of that from −2.98 to −1.27 eV, which reaches beyond those 1.5 eV. Within 1.5 eV of the Fermi level it is lowest (0.62) at −0.05 eV."]}, "run_times": {"this_property": ["Our DFT code, r²SCAN single point with density of states (8 atoms, 315 k-points, 1,920-point k-mesh for the density of states): 67 s on 16 vCPUs (Intel Xeon)."]}}